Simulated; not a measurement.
{"formula": "Ga2AlVO6", "space_group": "C2/c", "property": "infrared spectrum", "method": {"name": "r²SCAN+U (U = 1 eV on V), from the harmonic vibrations at Γ and the Born charges, with those charges from Berry phases, and with the electronic permittivity in HSE06", "program": "dft", "known_error": "In our tests of r²SCAN on 200 measured infrared and Raman lines of 41 crystals, half of the frequencies were within 1.6% and nine in ten within 7%, soft ones worst, but no intensity was compared with a measurement; none of those tests was on a magnet."}, "notes": ["In our tests HSE06's electronic permittivity was 5% below the measured one in MnO, and 7 to 25% below PBEsol+U's in four oxides.", "By symmetry, the optical modes are 14Ag + 16Bg, seen in Raman spectra alone; and 13Au + 14Bu, seen in infrared spectra alone.", "Only a few kinds of bond are examined in naming a mode's motion, so it may also stretch others.", "The lines are at their harmonic, transverse frequencies. Stability away from Γ wasn't calculated. Intensities are areas, averaged over directions and for a mole of the formula as it's written. A relative one has the largest as 100, and is null where symmetry forbids the line. Brackets give the direction of the field that is absorbed. Only the main shares of the kinetic energy are given.", "The remaining notes are on the crystal's structure and ground state.", "In our tests on oxides, the gap in r²SCAN with a U missed measured ones by 0.5 eV on average, and was about as often too wide as too narrow.", "r²SCAN+U can choose the wrong magnetic order, or give one to a crystal that really has none."], "caution": "Some of these results are doubtful; see the notes after them.", "structure": {"cell": {"a": 9.393, "b": 8.611, "c": 5.131, "beta": 97.61}, "sites": [["Ga", "8f", 0.1886, 0.0963, 0.2981], ["Al", "4e", 0, 0.7685, 0.25], ["V", "4e", 0, 0.4091, 0.25], ["O", "8f", 0.1057, 0.2517, 0.089], ["O", "8f", 0.1121, 0.4044, 0.6277], ["O", "8f", 0.129, 0.0879, 0.6292]], "relaxed_in": "r²SCAN+U (U = 1 eV on V)", "starting_structure": "a calculated one from the Alexandria database"}, "values": {"infrared_active_lines": 27, "strongest_line_cm-1": 631, "its_intensity_km_per_mol": 1100, "total_intensity_km_per_mol": 7350, "highest_polar_longitudinal_frequency_cm-1": 827, "lines": [{"frequency_cm-1": 122, "symmetry": "Bg", "relative_intensity": null, "raman_active": true, "kinetic_energy": "Ga 72%, O 16%"}, {"frequency_cm-1": 145, "symmetry": "Ag", "relative_intensity": null, "raman_active": true, "kinetic_energy": "Ga 85%, O 15%"}, {"frequency_cm-1": 161, "symmetry": "Bg", "relative_intensity": null, "raman_active": true, "kinetic_energy": "Ga 48%, V 34%"}, {"frequency_cm-1": 164, "symmetry": "Bu (⊥ b)", "relative_intensity": 6, "raman_active": false, "kinetic_energy": "Ga 58%, O 27%"}, {"frequency_cm-1": 180, "symmetry": "Ag", "relative_intensity": null, "raman_active": true, "kinetic_energy": "Ga 62%, V 19%, O 18%"}, {"frequency_cm-1": 184, "symmetry": "Bu (⊥ b)", "relative_intensity": 1, "raman_active": false, "kinetic_energy": "V 46%, Ga 31%, O 18%"}, {"frequency_cm-1": 194, "symmetry": "Au (∥ b)", "relative_intensity": 0, "raman_active": false, "kinetic_energy": "Ga 78%"}, {"frequency_cm-1": 196, "symmetry": "Ag", "relative_intensity": null, "raman_active": true, "kinetic_energy": "Ga 72%"}, {"frequency_cm-1": 206, "symmetry": "Bg", "relative_intensity": null, "raman_active": true, "kinetic_energy": "Ga 42%, O 41%"}, {"frequency_cm-1": 233, "symmetry": "Bu (⊥ b)", "relative_intensity": 29, "raman_active": false, "kinetic_energy": "O 70%, Ga 27%"}, {"frequency_cm-1": 233, "symmetry": "Bg", "relative_intensity": null, "raman_active": true, "kinetic_energy": "O 55%, Al 22%"}, {"frequency_cm-1": 260, "symmetry": "Au (∥ b)", "relative_intensity": 2, "raman_active": false, "kinetic_energy": "Ga 65%, O 32%"}, {"frequency_cm-1": 262, "symmetry": "Bg", "relative_intensity": null, "raman_active": true, "kinetic_energy": "Ga 44%, V 36%"}, {"frequency_cm-1": 265, "symmetry": "Bu (⊥ b)", "relative_intensity": 10, "raman_active": false, "kinetic_energy": "O 57%, V 23%, Ga 16%"}, {"frequency_cm-1": 287, "symmetry": "Au (∥ b)", "relative_intensity": 11, "raman_active": false, "kinetic_energy": "O 71%, Ga 29%"}, {"frequency_cm-1": 293, "symmetry": "Ag", "relative_intensity": null, "raman_active": true, "kinetic_energy": "O 89%"}, {"frequency_cm-1": 297, "symmetry": "Au (∥ b)", "relative_intensity": 0, "raman_active": false, "kinetic_energy": "Ga 45%, V 24%, O 22%"}, {"frequency_cm-1": 297, "symmetry": "Bg", "relative_intensity": null, "raman_active": true, "kinetic_energy": "V 49%, O 22%, Ga 21%"}, {"frequency_cm-1": 328, "symmetry": "Bg", "relative_intensity": null, "raman_active": true, "kinetic_energy": "O 85%"}, {"frequency_cm-1": 333, "symmetry": "Ag", "relative_intensity": null, "raman_active": true, "kinetic_energy": "V 46%, Ga 31%"}, {"frequency_cm-1": 343, "symmetry": "Bu (⊥ b)", "relative_intensity": 7, "raman_active": false, "kinetic_energy": "O 30%, Al 29%, V 22%"}, {"frequency_cm-1": 356, "symmetry": "Au (∥ b)", "relative_intensity": 7, "raman_active": false, "kinetic_energy": "O 84%"}, {"frequency_cm-1": 359, "symmetry": "Ag", "relative_intensity": null, "raman_active": true, "kinetic_energy": "O 50%, Al 35%"}, {"frequency_cm-1": 390, "symmetry": "Bg", "relative_intensity": null, "raman_active": true, "kinetic_energy": "O 53%, Al 33%", "motion": "stretches Al–O"}, {"frequency_cm-1": 402, "symmetry": "Bu (⊥ b)", "relative_intensity": 11, "raman_active": false, "kinetic_energy": "O 45%, Al 40%", "motion": "stretches Al–O"}, {"frequency_cm-1": 427, "symmetry": "Au (∥ b)", "relative_intensity": 16, "raman_active": false, "kinetic_energy": "Al 68%, O 17%", "motion": "stretches Al–O"}, {"frequency_cm-1": 428, "symmetry": "Bg", "relative_intensity": null, "raman_active": true, "kinetic_energy": "O 68%, V 22%"}, {"frequency_cm-1": 432, "symmetry": "Ag", "relative_intensity": null, "raman_active": true, "kinetic_energy": "O 91%"}, {"frequency_cm-1": 443, "symmetry": "Bu (⊥ b)", "relative_intensity": 6, "raman_active": false, "kinetic_energy": "O 66%, Al 22%"}, {"frequency_cm-1": 449, "symmetry": "Bu (⊥ b)", "relative_intensity": 56, "raman_active": false, "kinetic_energy": "O 65%, V 28%"}, {"frequency_cm-1": 450, "symmetry": "Ag", "relative_intensity": null, "raman_active": true, "kinetic_energy": "O 88%"}, {"frequency_cm-1": 453, "symmetry": "Au (∥ b)", "relative_intensity": 89, "raman_active": false, "kinetic_energy": "O 81%", "motion": "stretches Al–O"}, {"frequency_cm-1": 464, "symmetry": "Bu (⊥ b)", "relative_intensity": 16, "raman_active": false, "kinetic_energy": "Al 51%, O 25%"}, {"frequency_cm-1": 476, "symmetry": "Bg", "relative_intensity": null, "raman_active": true, "kinetic_energy": "O 63%, Al 29%"}, {"frequency_cm-1": 480, "symmetry": "Ag", "relative_intensity": null, "raman_active": true, "kinetic_energy": "O 70%, Al 27%"}, {"frequency_cm-1": 480, "symmetry": "Au (∥ b)", "relative_intensity": 64, "raman_active": false, "kinetic_energy": "O 80%"}, {"frequency_cm-1": 489, "symmetry": "Bg", "relative_intensity": null, "raman_active": true, "kinetic_energy": "Al 53%, O 32%", "motion": "stretches Al–O"}, {"frequency_cm-1": 518, "symmetry": "Bu (⊥ b)", "relative_intensity": 90, "raman_active": false, "kinetic_energy": "O 78%"}, {"frequency_cm-1": 525, "symmetry": "Bg", "relative_intensity": null, "raman_active": true, "kinetic_energy": "O 81%"}, {"frequency_cm-1": 562, "symmetry": "Ag", "relative_intensity": null, "raman_active": true, "kinetic_energy": "O 84%", "motion": "stretches Al–O and Ga–O"}, {"frequency_cm-1": 569, "symmetry": "Au (∥ b)", "relative_intensity": 10, "raman_active": false, "kinetic_energy": "O 97%"}, {"frequency_cm-1": 578, "symmetry": "Bu (⊥ b)", "relative_intensity": 77, "raman_active": false, "kinetic_energy": "O 85%", "motion": "stretches Ga–O and Al–O"}, {"frequency_cm-1": 610, "symmetry": "Bg", "relative_intensity": null, "raman_active": true, "kinetic_energy": "O 87%", "motion": "stretches Ga–O"}, {"frequency_cm-1": 631, "symmetry": "Bu (⊥ b)", "relative_intensity": 100, "raman_active": false, "kinetic_energy": "O 85%", "motion": "stretches Ga–O"}, {"frequency_cm-1": 641, "symmetry": "Bg", "relative_intensity": null, "raman_active": true, "kinetic_energy": "O 91%", "motion": "stretches Ga–O"}, {"frequency_cm-1": 645, "symmetry": "Ag", "relative_intensity": null, "raman_active": true, "kinetic_energy": "O 92%", "motion": "stretches Ga–O"}, {"frequency_cm-1": 650, "symmetry": "Au (∥ b)", "relative_intensity": 15, "raman_active": false, "kinetic_energy": "O 94%", "motion": "stretches Ga–O"}, {"frequency_cm-1": 658, "symmetry": "Ag", "relative_intensity": null, "raman_active": true, "kinetic_energy": "O 92%", "motion": "stretches Ga–O"}, {"frequency_cm-1": 663, "symmetry": "Ag", "relative_intensity": null, "raman_active": true, "kinetic_energy": "O 93%", "motion": "stretches Ga–O"}, {"frequency_cm-1": 670, "symmetry": "Bu (⊥ b)", "relative_intensity": 2, "raman_active": false, "kinetic_energy": "O 94%", "motion": "stretches Ga–O"}, {"frequency_cm-1": 685, "symmetry": "Bg", "relative_intensity": null, "raman_active": true, "kinetic_energy": "O 91%", "motion": "stretches Ga–O"}, {"frequency_cm-1": 693, "symmetry": "Au (∥ b)", "relative_intensity": 0, "raman_active": false, "kinetic_energy": "O 92%", "motion": "stretches Ga–O and Al–O"}, {"frequency_cm-1": 699, "symmetry": "Au (∥ b)", "relative_intensity": 3, "raman_active": false, "kinetic_energy": "O 98%", "motion": "stretches Ga–O"}, {"frequency_cm-1": 736, "symmetry": "Bg", "relative_intensity": null, "raman_active": true, "kinetic_energy": "O 93%", "motion": "stretches Ga–O"}, {"frequency_cm-1": 736, "symmetry": "Au (∥ b)", "relative_intensity": 30, "raman_active": false, "kinetic_energy": "O 92%", "motion": "stretches Ga–O"}, {"frequency_cm-1": 741, "symmetry": "Bu (⊥ b)", "relative_intensity": 9, "raman_active": false, "kinetic_energy": "O 94%", "motion": "stretches Ga–O"}, {"frequency_cm-1": 777, "symmetry": "Ag", "relative_intensity": null, "raman_active": true, "kinetic_energy": "O 94%", "motion": "stretches Ga–O"}]}, "ground_state": {"method": "r²SCAN+U", "program": "dft", "energy_above_hull_meV_per_atom": 0, "magnetic_order": "antiferromagnetic"}, "notes_on_the_results": {"notes": ["The second strongest line, at 518 cm⁻¹, is 90% as strong as the strongest, so a small error could make them change places.", "The Born charges, as means over directions and each element's atoms, are 2.96 for Ga, 3.14 for Al, 3.29 for V and −2.06 for O. A line's dipole needn't follow from the mean Born charges, since their principal values run from 2.40 to 3.87 for V and from −2.84 to −1.35 for O."]}, "run_times": {"this_property": ["r²SCAN+U finite-difference Γ-point phonons with their ground state (20 atoms, 90 k-points, spin-polarised): 17 min on 16 vCPUs (Intel Xeon).", "r²SCAN+U single point with Berry-phase polarisation, 31 runs (20 atoms, 150 k-points, spin-polarised): 19 to 50 s each on 16 vCPUs, summing to 17 min.", "HSE06 single point (20 atoms, 24 k-points, spin-polarised): 5.7 min on 16 vCPUs (AMD EPYC).", "HSE06 DFPT permittivity and Born charges with their ground state (20 atoms, 24 k-points, spin-polarised): 23 min on 32 vCPUs (Intel Xeon).", "Together these used 23 vCPU-hours."]}}